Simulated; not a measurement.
{"formula": "Gd3SnO", "space_group": "Pm-3m", "property": "magnetic moments under pressure", "method": {"name": "r²SCAN, from cells of slightly less and more volume with the shape and atoms relaxed, at 0 K", "program": "dft", "known_error": "In our tests of r²SCAN on three strongly magnetic metals, the net moment's fall with pressure was within 12% of the measured one in two of them, but three times too small in YFe₂, and in 29 crystals whose d ln m/d ln V was 1 or more, another meta-GGA found no magnetic order in half, and typically differed by a factor of two in the rest."}, "notes": ["The values leave out spin–orbit coupling.", "The remaining notes are on the crystal's structure and ground state.", "r²SCAN can choose the wrong magnetic order in a metal."], "caution": "Some of these results are doubtful; see the notes after them.", "structure": {"cell": {"a": 4.836}, "sites": [["Gd", "3c", 0, 0.5, 0.5], ["Sn", "1a", 0, 0, 0], ["O", "1b", 0.5, 0.5, 0.5]], "relaxed_in": "r²SCAN", "starting_structure": "a calculated one, made by putting other elements into a structure from the Materials Project or the Crystallography Open Database and relaxing it with the learned potential PET-OMat"}, "values": {"log_moment_slope_with_log_volume": 0.14, "hydrostatic_bulk_modulus_GPa": 81.0}, "ground_state": {"method": "r²SCAN", "program": "dft", "energy_above_hull_meV_per_atom": 104, "magnetic_order": "antiferromagnetic"}, "notes_on_the_results": {"notes": ["With 2% less and more volume (steps of 0.02 in ln V), and the shape and atoms relaxed, in the same magnetic order, the pressure changes by +1.68 and −1.55 GPa, which is a bulk modulus of 81.0 GPa.", "The integral of the spin density's size, which is 4.70 μB per atom, changes by −0.30% when squeezed and by +0.25% when stretched, so d ln m/d ln V is 0.14.", "Its elastic constants didn't settle whether the structure is mechanically stable, and these results are for it with its symmetry kept.", "The remaining notes are on the crystal's structure and ground state.", "In its magnetic order, a distortion strains the crystal by up to 0.3% and shifts atoms by up to 0.09 Å, which is averaged out in the structure that is given."]}, "run_times": {"this_property": ["r²SCAN relaxation in a fixed cell, 5 runs (10 atoms, 384 k-points, spin-polarised): from 32 s (3 steps) to 47 s (4 steps) on 16 vCPUs (AMD EPYC), summing to 3.3 min."]}}